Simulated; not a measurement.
{"material": "amorphous SiO₂/largely crystalline HfO₂ with an oxide layer of 75% Sm and 25% Ti", "family": "dipole layers between amorphous silica and largely crystalline hafnia", "design": {"dopant": "Ti", "codopant": "Sm", "share": 75}, "added_cations_1e14_per_cm2": {"Sm": 5.44, "Ti": 1.81}, "method": "Learned potentials made this structure. NEP89 quenched the two films, and PET-MAD relaxed them, and then, with every mass set to 25 u, melted the middle of the stack at 5000 K, held it at 3200 K for 4.5 ps, cooled it to 1400 K in 9 ps and then to 100 K, and relaxed it. r²SCAN in our DFT code at 500 eV (PAW, Γ point, dipole correction) then relaxed it for up to 12 steps, towards 0.12 eV/Å. Atoms tagged 0 stayed where the potentials put them, and those tagged 2 moved as one body. The undoped stacks' and crystalline oxides' values were calculated beforehand in our DFT code, with the same PAW files. A threshold shift is the vacuum step of a blank, which is the same stack with a layer of HfO₂, less this stack's. The learned potential is poor for open 4f shells, so it melted Y in place of Sm, and only the DFT relaxation tells the two apart. There Sm is trivalent, with its 4f electrons held in the core, so their levels are left out of the gap.", "check_against_measurements": "This method missed its check: for six elements, differences between mean shifts were 0.32 V off, where 0.25 was allowed and predicting no change gives 0.44. That supports a large change's direction, and not its size. The other quantities are unchecked. No measured shift was compared for Sm. Measured with Ti alone, in other stacks: about +0.25 V for 1 nm of its oxide (Maeng et al., Applied Physics Letters 96, 082905, 2010).", "limits": "There is no silicon channel, gate metal or fixed charge, and the layer was put at the interface by hand. The potentials have no explicit long-range electrostatics. PET-MAD's energies favour large dipoles more than r²SCAN's do, so it probably exaggerates differences between layers. The slab's free faces can set its gap. The melt's height is fixed by an assumed volume for each oxide, which the added thickness mostly repeats.", "note": "This is one small glass. Its step scatters from glass to glass by 0.6 to 1.2 V, depending on the layer, so only the mean of many is a prediction. A state's shares are as our DFT code divides it among the atoms, and another division would give other shares.", "caution": "Some of these results are doubtful; see the notes after them.", "zero_of_the_shifts": "The blank only adds HfO₂ to HfO₂, which should shift nothing, yet its vacuum step lies 0.26 ± 0.05 V from that of the stack with no layer, for an unknown cause. So the zero of these shifts is unsure by about that much, and those from the blank were mostly more negative than the measured ones.", "threshold_shift_of_all_cells_V": {"mean": -0.375, "standard_error": 0.073, "cells": 128, "mean_from_the_stack_with_no_layer": -0.11}, "r2SCAN": {"vacuum_step_hafnia_less_silica_eV": -1.064, "slab_gap_eV": 3.752, "highest_filled_state_shares": {"O": 0.96, "Si": 0.0, "Hf": 0.04, "Sm": 0.0, "Ti": 0.0}, "lowest_empty_state_shares": {"O": 0.23, "Si": 0.01, "Hf": 0.03, "Sm": 0.02, "Ti": 0.71}, "threshold_shift_V": -0.52, "largest_force_left_eV_per_angstrom": 0.102, "dopants": {"Sm": {"effective_coordination_number": 6.02, "oxygen_bond_angstrom": 2.386, "share_of_its_oxygens_on_Si": 0.56, "share_of_its_oxygens_on_Hf": 0.63}, "Ti": {"effective_coordination_number": 4.09, "oxygen_bond_angstrom": 1.848, "share_of_its_oxygens_on_Si": 0.33, "share_of_its_oxygens_on_Hf": 0.56}}, "Si_O_Si_bridges": 40, "oxygens_on_one_Si": 16, "O_O_bonds": 0}, "structure_from_the_learned_potentials": {"cell_angstrom": [10.5, 10.5, 29.0], "elements": "O O Si O O O O Si O O O Si O O O Si O Si Si O O O O O O O Si O Si Si O O O Si O O Si O Si O Si O O O O Si O O Si O Si O O O O Si O O Si O O Si Si O O Si Si O Si Si O O O Hf O Hf O Hf Hf Hf Hf Hf O O O O O Hf O O O O O O O Hf O Hf O Hf O Hf O O Hf O Hf O Hf O O O Hf O O O O Hf O O O O O Hf O Hf Hf O O O Hf O Hf O O O O Hf O Hf O O O O Sm Ti O O Sm O O O O Sm Ti O O Sm O O Sm O O Sm O", "tags": "011101100111100111110100110110010101000001100110000011000111101100001101111222121222221211121211222122211122121111222122121211211211111122222121111111111111111111111", "positions_angstrom": [[8.967, 6.445, 8.206], [0.544, 9.496, 20.13], [9.946, 9.771, 11.963], [5.081, 6.785, 9.746], [9.405, 0.626, 8.092], [1.312, 5.544, 11.728], [8.887, 4.654, 10.184], [9.169, 3.607, 6.337], [5.308, 5.463, 5.378], [7.65, 6.848, 17.232], [0.894, 8.988, 11.718], [7.711, 7.319, 11.819], [6.11, 7.521, 12.088], [7.286, 8.563, 7.97], [1.901, 3.538, 7.619], [2.68, 5.49, 12.576], [8.957, 2.955, 12.012], [2.027, 4.263, 9.05], [8.801, 0.001, 9.446], [2.679, 9.766, 9.825], [4.008, 9.13, 7.459], [3.608, 4.742, 9.198], [6.119, 5.39, 7.811], [0.86, 5.498, 8.879], [5.351, 1.464, 11.542], [5.669, 6.407, 15.198], [3.455, 10.267, 8.454], [6.777, 3.985, 12.139], [2.53, 9.276, 11.359], [6.698, 5.622, 6.259], [3.082, 10.198, 5.297], [9.609, 0.381, 10.822], [2.336, 0.606, 7.63], [9.338, 10.115, 17.012], [7.866, 4.524, 5.912], [0.862, 2.118, 14.203], [9.377, 0.523, 6.465], [7.292, 7.122, 5.903], [1.704, 3.716, 6.016], [3.676, 7.601, 5.163], [1.979, 0.696, 6.035], [0.55, 6.953, 15.368], [3.472, 7.958, 11.438], [3.804, 6.419, 7.343], [4.608, 0.813, 8.977], [2.167, 7.104, 15.21], [6.947, 2.657, 9.859], [8.884, 2.026, 6.013], [8.414, 7.812, 8.88], [9.402, 3.874, 7.922], [4.685, 5.792, 8.534], [0.396, 0.261, 5.888], [1.637, 3.262, 10.224], [4.099, 0.911, 14.859], [2.661, 4.949, 5.453], [9.754, 5.168, 8.827], [0.123, 4.007, 5.655], [9.93, 0.099, 13.334], [7.836, 3.559, 10.923], [4.199, 5.643, 12.012], [7.76, 7.231, 10.229], [7.172, 8.71, 6.336], [10.03, 1.244, 14.497], [9.134, 0.656, 18.244], [8.358, 9.813, 5.967], [4.127, 9.036, 5.842], [3.829, 6.07, 5.76], [2.122, 2.226, 5.46], [4.769, 7.008, 11.308], [5.936, 1.272, 10.052], [5.762, 9.239, 5.67], [9.41, 8.969, 9.317], [9.002, 3.375, 18.59], [4.781, 5.122, 16.325], [2.865, 8.552, 15.344], [3.905, 9.514, 22.302], [0.404, 5.632, 23.782], [2.152, 1.677, 23.406], [9.197, 5.216, 19.561], [7.4, 4.27, 22.312], [4.015, 8.202, 18.506], [2.153, 6.929, 23.41], [9.143, 5.68, 21.83], [7.405, 8.077, 23.837], [9.141, 0.429, 21.819], [0.403, 8.075, 23.833], [10.267, 8.849, 17.378], [0.403, 4.266, 22.308], [7.341, 4.77, 20.164], [5.562, 9.154, 14.308], [6.485, 3.524, 14.799], [5.656, 8.399, 22.021], [10.216, 6.024, 17.935], [2.152, 5.679, 21.827], [8.845, 7.341, 19.585], [7.251, 8.293, 18.66], [7.4, 2.824, 23.835], [7.402, 9.515, 22.302], [9.149, 3.153, 22.018], [5.491, 5.339, 19.515], [9.152, 8.399, 22.018], [0.402, 9.514, 22.304], [7.397, 0.382, 23.776], [10.304, 4.624, 13.786], [6.679, 8.058, 15.572], [7.062, 9.822, 19.948], [9.148, 1.679, 23.404], [5.651, 3.153, 22.021], [2.235, 0.132, 19.662], [5.654, 5.681, 21.829], [3.858, 4.34, 20.15], [2.958, 10.123, 17.863], [8.219, 4.055, 13.755], [0.882, 1.743, 19.767], [3.904, 0.38, 23.775], [2.154, 3.15, 22.016], [0.403, 2.823, 23.828], [9.247, 1.776, 19.817], [5.65, 0.43, 21.817], [3.903, 8.074, 23.833], [7.304, 2.011, 20.191], [2.153, 8.4, 22.018], [2.792, 5.805, 15.931], [5.654, 6.928, 23.415], [3.912, 3.418, 15.595], [0.291, 7.863, 18.93], [5.651, 1.675, 23.405], [8.744, 2.22, 14.721], [3.61, 1.73, 19.5], [0.395, 0.382, 23.775], [5.807, 0.912, 19.741], [2.139, 3.14, 17.545], [2.158, 3.34, 19.491], [2.184, 7.535, 18.828], [8.65, 4.736, 15.828], [0.454, 4.39, 20.185], [7.4, 5.633, 23.792], [9.152, 6.93, 23.414], [3.9, 2.822, 23.835], [3.903, 4.266, 22.309], [2.15, 0.427, 21.822], [2.744, 3.996, 13.259], [3.903, 5.632, 23.784], [5.734, 7.371, 19.575], [7.5, 2.929, 16.858], [3.889, 9.758, 14.25], [5.571, 8.622, 17.283], [2.328, 6.735, 13.601], [3.859, 1.552, 17.003], [4.307, 6.159, 18.001], [8.874, 8.513, 12.176], [7.858, 9.511, 16.795], [8.543, 7.468, 14.908], [10.393, 6.723, 13.205], [9.185, 6.382, 16.296], [5.996, 4.271, 17.753], [10.145, 0.401, 15.869], [1.728, 3.853, 15.416], [3.976, 9.554, 20.151], [8.328, 6.071, 12.64], [4.972, 2.817, 13.337], [7.195, 0.18, 9.739], [3.045, 10.149, 12.616], [0.674, 3.331, 12.107], [5.886, 1.406, 17.772]]}, "structure_after_r2SCAN": {"cell_angstrom": [10.5, 10.5, 29.0], "elements": "O O Si O O O O Si O O O Si O O O Si O Si Si O O O O O O O Si O Si Si O O O Si O O Si O Si O Si O O O O Si O O Si O Si O O O O Si O O Si O O Si Si O O Si Si O Si Si O O O Hf O Hf O Hf Hf Hf Hf Hf O O O O O Hf O O O O O O O Hf O Hf O Hf O Hf O O Hf O Hf O Hf O O O Hf O O O O Hf O O O O O Hf O Hf Hf O O O Hf O Hf O O O O Hf O Hf O O O O Sm Ti O O Sm O O O O Sm Ti O O Sm O O Sm O O Sm O", "tags": "011101100111100111110100110110010101000001100110000011000111101100001101111222121222221211121211222122211122121111222122121211211211111122222121111111111111111111111", "positions_angstrom": [[8.967, 6.445, 8.206], [0.831, 9.727, 20.033], [9.934, 9.914, 11.938], [5.102, 6.839, 9.687], [9.405, 0.626, 8.092], [1.362, 5.686, 11.602], [8.952, 4.642, 10.208], [9.169, 3.607, 6.337], [5.308, 5.463, 5.378], [7.852, 6.994, 17.211], [0.885, 9.101, 11.739], [7.669, 7.467, 11.809], [6.067, 7.72, 11.999], [7.286, 8.563, 7.97], [1.901, 3.538, 7.619], [2.709, 5.614, 12.466], [8.846, 2.974, 12.051], [2.044, 4.281, 9.034], [8.791, 0.015, 9.433], [2.635, 9.794, 9.792], [4.008, 9.13, 7.459], [3.624, 4.754, 9.204], [6.119, 5.39, 7.811], [0.86, 5.498, 8.879], [5.372, 1.49, 11.513], [5.964, 6.626, 15.095], [3.455, 10.267, 8.454], [6.761, 4.159, 12.055], [2.526, 9.322, 11.326], [6.698, 5.622, 6.259], [3.082, 10.198, 5.297], [9.629, 0.476, 10.758], [2.336, 0.606, 7.63], [9.611, 10.315, 16.969], [7.866, 4.524, 5.912], [0.904, 2.314, 14.128], [9.377, 0.523, 6.465], [7.292, 7.122, 5.903], [1.704, 3.716, 6.016], [3.676, 7.601, 5.163], [1.979, 0.696, 6.035], [0.798, 6.993, 15.35], [3.428, 7.976, 11.333], [3.804, 6.419, 7.343], [4.608, 0.813, 8.977], [2.398, 7.265, 15.098], [6.945, 2.684, 9.832], [8.884, 2.026, 6.013], [8.414, 7.812, 8.88], [9.402, 3.874, 7.922], [4.685, 5.792, 8.534], [0.396, 0.261, 5.888], [1.717, 3.241, 10.175], [4.251, 1.074, 14.681], [2.661, 4.949, 5.453], [9.754, 5.168, 8.827], [0.123, 4.007, 5.655], [9.932, 0.287, 13.272], [7.807, 3.591, 10.91], [4.257, 5.716, 11.951], [7.785, 7.232, 10.24], [7.172, 8.71, 6.336], [10.088, 1.436, 14.426], [9.383, 0.938, 18.118], [8.358, 9.813, 5.967], [4.127, 9.036, 5.842], [3.829, 6.07, 5.76], [2.122, 2.226, 5.46], [4.772, 7.094, 11.235], [5.936, 1.287, 10.031], [5.762, 9.239, 5.67], [9.398, 8.979, 9.328], [9.351, 3.612, 18.562], [5.082, 5.25, 16.146], [3.07, 8.726, 15.2], [4.201, 9.788, 22.196], [0.7, 5.907, 23.676], [2.448, 1.952, 23.299], [9.482, 5.457, 19.487], [7.697, 4.544, 22.206], [4.282, 8.41, 18.4], [2.45, 7.204, 23.304], [9.44, 5.955, 21.724], [7.702, 8.352, 23.731], [9.437, 0.704, 21.713], [0.699, 8.35, 23.726], [10.647, 9.137, 17.324], [0.699, 4.541, 22.201], [7.615, 5.028, 20.04], [5.818, 9.366, 14.228], [6.539, 3.824, 14.816], [5.952, 8.674, 21.915], [10.468, 6.247, 17.846], [2.448, 5.954, 21.72], [9.15, 7.604, 19.491], [7.515, 8.493, 18.618], [7.697, 3.099, 23.728], [7.699, 9.79, 22.196], [9.446, 3.428, 21.912], [5.752, 5.555, 19.35], [9.448, 8.674, 21.912], [0.698, 9.789, 22.197], [7.694, 0.657, 23.67], [10.273, 4.807, 13.663], [6.905, 8.279, 15.521], [7.372, 10.047, 19.88], [9.445, 1.954, 23.298], [5.948, 3.428, 21.914], [2.51, 0.374, 19.57], [5.951, 5.956, 21.722], [4.137, 4.596, 20.045], [3.159, 10.289, 17.778], [8.221, 4.257, 13.713], [1.15, 1.981, 19.694], [4.201, 0.654, 23.669], [2.451, 3.425, 21.909], [0.7, 3.098, 23.721], [9.532, 1.982, 19.758], [5.946, 0.705, 21.71], [4.2, 8.349, 23.726], [7.558, 2.239, 19.984], [2.45, 8.675, 21.912], [3.135, 6.027, 15.79], [5.951, 7.203, 23.309], [4.007, 3.62, 15.444], [0.603, 8.085, 18.843], [5.947, 1.95, 23.299], [8.795, 2.387, 14.702], [3.868, 1.966, 19.388], [0.691, 0.657, 23.669], [6.054, 1.1, 19.634], [2.335, 3.416, 17.501], [2.428, 3.593, 19.432], [2.483, 7.679, 18.764], [8.846, 4.905, 15.786], [0.762, 4.674, 20.098], [7.696, 5.908, 23.686], [9.448, 7.205, 23.308], [4.196, 3.097, 23.728], [4.199, 4.541, 22.203], [2.446, 0.702, 21.716], [2.725, 4.145, 13.179], [4.199, 5.907, 23.678], [5.965, 7.606, 19.493], [7.788, 2.989, 16.892], [4.115, 9.908, 14.11], [5.832, 8.872, 17.194], [2.421, 6.874, 13.491], [4.062, 1.776, 16.877], [4.666, 6.393, 17.806], [8.817, 8.691, 12.13], [8.158, 9.641, 16.805], [8.812, 7.692, 14.9], [10.439, 6.958, 13.156], [9.379, 6.54, 16.264], [6.15, 4.359, 17.675], [10.318, 0.578, 15.761], [1.734, 4.166, 15.397], [4.285, 9.825, 20.035], [8.247, 6.261, 12.699], [4.94, 3.015, 13.246], [7.192, 0.191, 9.727], [3.142, 10.19, 12.526], [0.62, 3.419, 12.017], [6.125, 1.48, 17.659]]}, "notes_on_the_results": {"known_limit": "Where our DFT code holds a lanthanide's 4f shell in the core, it uses pslibrary's PAW files with an added f projector. That projector was set by agreement with VASP, so a repeat in VASP isn't wholly independent. "}, "run_times": ["melt and quench of 2 cells with the learned potential PET-MAD, 64 runs (165 atoms): 2,816 to 5,030 s each on 4 vCPUs (AMD EPYC, Intel Xeon).", "r²SCAN relaxation in our DFT code, 128 runs (165 atoms): 167 to 1,316 s each on 16 vCPUs (AMD EPYC, Intel Xeon).", "HSE06 single point in our DFT code, 4 runs (165 atoms): 504 to 948 s each on 16 vCPUs (AMD EPYC, Intel Xeon)."]}